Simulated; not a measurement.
{"formula": "SrZrO3", "space_group": "P4/mbm", "property": "refractive index and optical absorption", "method": {"name": "r²SCAN by independent particles, moved to HSE06's gap, without excitons, local fields, phonons or spin–orbit coupling", "program": "dft", "known_error": "In our tests on 54 crystals with direct gaps over 1.2 eV, it missed the refractive index measured below the gap by 3% on average, while Abbe numbers were about a quarter too high, and absorption near the edge was often only half the measured."}, "notes": ["The remaining notes are on the crystal's structure and ground state.", "The gap in r²SCAN is typically 20 to 30% too narrow, by our tests."], "values": {"refractive_index_at_long_wavelengths": 1.98, "electronic_permittivity": 3.92, "refractive_index_at_589_nm": 2.02, "birefringence_at_long_wavelengths": 0.008, "birefringence_at_589_nm": 0.008, "abbe_number": 38, "onset_of_direct_absorption_at_1_per_μm_eV": 5.25, "onset_above_band_gap_eV": 0.43, "onset_of_direct_absorption_at_10_per_μm_eV": 5.71, "direct_absorption_at_589_nm_per_μm": 0, "efficiency_of_an_ideal_solar_cell_0.5_μm_thick_by_direct_absorption_percent": 0.0}, "structure": {"cell": {"a": 5.775, "c": 4.185}, "sites": [["Sr", "2c", 0, 0.5, 0.5], ["Zr", "2a", 0, 0, 0], ["O", "2b", 0, 0, 0.5], ["O", "4g", 0.1941, 0.6941, 0]], "relaxed_in": "r²SCAN", "starting_structure": "a calculated one from the Open Quantum Materials Database"}, "ground_state": {"method": "r²SCAN", "program": "dft", "energy_above_hull_meV_per_atom": 17, "magnetic_order": "none"}, "notes_on_the_results": {"notes": ["Every transition is moved up by 1.03 eV, which makes the least direct gap 5.06 eV, as in HSE06. The band gap in HSE06 is 4.82 eV, and without phonons nothing is absorbed between the two.", "The transition across r²SCAN's least direct gap, at Γ, is weak: its Kane energy 2|p|²/m is 0.10 eV, as a mean over polarisations (0.00 across c and 0.31 along c). Several states lie at each end, and the Kane energy is summed over those at one end. The first transition at that point whose mean Kane energy is 1 eV or more lies 0.57 eV higher.", "The polarisations' onsets lie close together: their spread, from where one reaches 1 per μm to where all do, is 0.03 eV.", "Up to 12 eV, the mean ε₂, smoothed by 0.1 eV, has peaks of 6.8 at 8.1 eV and 4.8 at 9.9 eV.", "The onsets share the error of HSE06's gap. In our tests on crystals other than halides to which it gave 4 to 6 eV, HSE06 missed 14 measured band gaps by 0.4 eV on average, nearly always too narrow, and 28 edges of absorption by as much, either way.", "The remaining notes are on the crystal's structure and ground state.", "The crystal's relaxation began in space group Pmc2_1 with 10 atoms in the primitive cell, and ended within 0.03 Å of the higher symmetry of space group P4/mbm.", "The crystal lies 17 meV per atom above another structure of this formula, a measured one (COD 1528398) in space group Pnma."]}, "run_times": {"this_property": ["HSE06 single point with band energies (10 atoms, 54 k-points, bands at 8 k-points): 14 s on 16 vCPUs (AMD EPYC).", "r²SCAN single point with independent-particle optics, 2 runs (10 atoms, 120 k-points): 20 s (1 k-point for the optics, 38 empty bands) and 4.5 min (51 empty bands, k·p interpolation between the k-points) on 4 vCPUs (AMD EPYC).", "Together these used 23 vCPU-minutes."]}}